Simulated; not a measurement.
{"formula": "Ca2N2Br", "space_group": "C2/c", "property": "plasma frequency and Fermi velocity", "method": {"name": "r²SCAN", "program": "The DFT code and BoltzTraP2 26.3.1", "known_error": "In our tests on 28 metals, its plasma frequencies missed the measured ones by 13% in the median and were mostly too high, most of all in the magnets Fe and FeSn, at 1.7 and 2.6 times the measured."}, "notes": ["BoltzTraP2 interpolated the bands from 900 irreducible k-points. The sums over the Fermi surface are at 300 K, without spin–orbit coupling. The plasma frequency is Drude's, unscreened. All electrons are taken to have one mean free path λ, which isn't calculated. Correlations that make electrons heavier are left out."], "values": {"plasma_frequency_eV": 2.49, "rms_fermi_velocity_1e5_m_per_s": 4.17, "resistivity_times_mean_free_path_1e-16_ohm_m2": 39.6, "lowest_plasma_frequency_eV": 0.44, "highest_plasma_frequency_eV": 3.96, "resistivity_times_mean_free_path_along_best_axis_1e-16_ohm_m2": 16.4, "resistivity_times_mean_free_path_along_worst_axis_1e-16_ohm_m2": 789}, "structure": {"cell": {"a": 14.399, "b": 3.945, "c": 6.508, "beta": 102.61}, "sites": [["Ca", "8f", 0.1553, 0.2021, 0.1626], ["N", "8f", 0.222, 0.3657, 0.5279], ["Br", "4e", 0, 0.7459, 0.25]], "relaxed_in": "r²SCAN", "starting_structure": "a calculated one from the Alexandria database"}, "ground_state": {"method": "r²SCAN", "program": "dft", "energy_above_hull_meV_per_atom": 47, "magnetic_order": "none"}, "notes_on_the_results": {"notes": ["The plasma frequency is 3.96 eV along b, 1.63 at 2° from c and 0.44 at 2° from the normal to the bc plane, with a root mean square of 2.49. On their own k-mesh, these sums have 0.25 states per eV and atom at the Fermi level.", "The resistivity times λ is 16.4 × 10⁻¹⁶ Ω m² along b, 74.1 along c and 789 normal to the bc plane, with a harmonic mean of 39.6."]}, "run_times": {"this_property": ["r²SCAN single point with band energies, 5 runs (10 atoms, 240 k-points): from 13 s (bands at 121 k-points) to 28 s (bands at 320 k-points) on 16 vCPUs (Intel Xeon), summing to 99 s.", "BoltzTraP2, band interpolation and Boltzmann transport, 3 runs (10 atoms, 3 bands): from 2 s (121 irreducible k-points) to 4 s (900 irreducible k-points) on 4 vCPUs (Intel Xeon), summing to 8 s.", "Together these used 27 vCPU-minutes."]}}